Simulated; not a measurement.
{"formula": "La3PtGa10", "space_group": "Pmmm", "property": "optical response and colour of a metal", "method": {"name": "r²SCAN", "program": "dft", "known_error": "In our tests on 21 metals, its reflectance near 633 nm missed the measured one by 4 percentage points in the median, but by 19 to 28 in copper, TiN and AuAl₂, and in an earlier test by 38 in VN."}, "notes": ["The spectrum is that of independent particles, without local fields or spin–orbit coupling. The free electrons' damping isn't calculated, but taken as 0.1 eV. The transitions between bands are smeared by 0.1 eV, and their lifetimes, which would smooth peaks and dips, are left out.", "A reflectance is a flat surface's at normal incidence, and the colour is that of its mirror reflection in daylight. They and ε are means over polarisations. The film is free-standing and has that mean ε, and the sunlight is AM1.5G. The sphere is far smaller than the wavelength, and a value for a range is a mean over photon energy.", "r²SCAN misplaces the f levels of La, so the transitions from or to them are unreliable.", "The lowest plasmon is taken as the first energy at which ε₁ rises through zero with an ε₂ under 2, or under 5 if that zero is sharp. The strongest peak of energy loss can lie far higher. Over 8 eV ε₁ often grazes zero, so the plasmon can be many eV wide, and another zero could have counted. Its energy hasn't been tested against measurement."], "structure": {"cell": {"a": 4.342, "b": 4.412, "c": 15.353}, "sites": [["La", "1a", 0, 0, 0], ["La", "2s", 0.5, 0, 0.2527], ["Pt", "1d", 0.5, 0, 0.5], ["Ga", "2q", 0, 0, 0.4114], ["Ga", "2r", 0, 0.5, 0.1571], ["Ga", "2r", 0, 0.5, 0.316], ["Ga", "2t", 0.5, 0.5, 0.0806], ["Ga", "2t", 0.5, 0.5, 0.4122]], "relaxed_in": "r²SCAN", "starting_structure": "a guess, made by putting other elements into another crystal's structure, and relaxing or resizing it with learned potentials"}, "values": {"unscreened_plasma_energy_of_free_electrons_eV": 3.18, "least_unscreened_plasma_energy_over_polarisations_eV": 1.98, "polarisation_of_plasmon_and_onset": "along a", "lowest_plasmon_eV": 13.64, "interband_onset_eV": null, "reflectance_percent": {"450 nm": 52, "550 nm": 53, "633 nm": 56, "650 nm": 56}, "permittivity_at_633_nm": {"ε1": 0.44, "ε2": 23}, "interband_ε2": {"0.5 eV": 38, "0.75 eV": 37, "1 eV": 31, "1.25 eV": 33, "1.5 eV": 29, "2 eV": 22, "3 eV": 17, "5 eV": 8.7}, "colour_CIELAB": {"L*": 78, "a*": 1, "b*": 1, "C*": 2}, "sunlight_absorbed_by_an_opaque_piece_percent": 44, "daylight_through_a_10_nm_film_percent": 21, "width_of_hyperbolic_range_eV": 0.0, "absorption_of_a_small_sphere_in_water_um2_per_um3": {"400 to 700 nm": 13, "700 to 1350 nm": 4.3}, "mean_interband_ε2_from_800_to_2500_nm": 33}, "ground_state": {"method": "r²SCAN", "program": "dft", "energy_above_hull_meV_per_atom": 0, "magnetic_order": "none"}, "notes_on_the_results": {"notes": ["The free electrons' plasma energy is 3.18 eV (3.7 along a, 3.6 along b and 2.0 along c). The plasmon is given for light polarised along a, where the crystal conducts best. That polarisation's ε₁ first rises through zero at 0.59 eV, but with an ε₂ of 45 that is too damped to count as a plasmon. The lowest zero that is sharp, or has little loss, is the plasmon at 13.64 eV.", "For light polarised along a, the ε₂ of the transitions between bands is already over 1 at 0.3 eV, the lowest energy that is looked at, so no onset is given. A clear window, in which it stays under 1 just above the plasmon, is looked for only where the plasmon lies under 5 eV.", "At 633 nm, by axis, ε is −1.7 + 23i along a, 0.68 + 23i along b and 2.4 + 24i along c. Depending on the polarisation, it reflects 57% along a, 55% along b and 55% along c, a contrast of 3 points by the unrounded values.", "The absorption of a small sphere of it in water has no strong, clear peak between 0.5 and 5 eV, but rises to 62 μm² per μm³ by 5 eV. The sphere's plasmon needs ε₁ near −3.5 and a small ε₂.", "From 1.41 eV to 2.51 eV, ε₁ is negative for one polarisation and positive for another, and that is the widest of several such stretches. But to count as hyperbolic it has to be larger in size than ε₂ in both, and no such range is 0.05 eV wide. Within that stretch it comes nearest at 1.60 eV, where ε is −2.8 + 29i along a, 7.6 + 27i along b and 6.0 + 25i along c."]}, "run_times": {"this_property": ["r²SCAN single point with independent-particle optics (14 atoms, 196 k-points, 98-point k-mesh for the optics, 217 bands, k·p interpolation between the k-points): 3.4 min on 4 vCPUs (AMD EPYC)."]}}